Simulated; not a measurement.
{"formula": "In2AlCrTe6", "space_group": "C2/c", "property": "effective masses", "method": {"name": "r²SCAN+rVV10 without spin–orbit coupling or phonons, as the bare bands' conductivity masses, averaged over each edge's carriers at 300 K", "program": "The DFT code and BoltzTraP2 26.3.1", "known_error": "We have no test on magnets, whose masses depend strongly on the functional."}, "notes": ["A carrier's mass is the harmonic mean over directions.", "The distance to the next band is the least at one k-point, among the states within 0.1 eV of the edge.", "Spin–orbit coupling on its heavy atoms can change the masses markedly.", "The moments are held in their order, which a real crystal may have lost at 300 K. Another order, even of nearly the same energy, can halve or double a heavy mass.", "The remaining notes are on the crystal's structure and ground state.", "r²SCAN+rVV10 can choose the wrong magnetic order, or give one to a crystal that really has none."], "caution": "Some of these results are doubtful; see the notes after them.", "structure": {"cell": {"a": 13.636, "b": 12.522, "c": 7.263, "beta": 99.56}, "sites": [["In", "8f", 0.1761, 0.095, 0.2822], ["Al", "4e", 0, 0.7468, 0.25], ["Cr", "4e", 0, 0.4167, 0.25], ["Te", "8f", 0.1071, 0.4185, 0.6125], ["Te", "8f", 0.1221, 0.2816, 0.0869], ["Te", "8f", 0.1312, 0.1071, 0.6389]], "relaxed_in": "r²SCAN+rVV10", "starting_structure": "a calculated one from the Alexandria database"}, "values": {"electron_mass_mₑ": 1.6, "electron_masses_by_direction_mₑ": {"at 2° from the normal to the ab plane": 1.1, "at 2° from a": 1.5, "along b": 2.9}, "electron_density_of_states_mass_mₑ": 2.1, "effective_density_of_conduction_states_at_300_K_per_cm3": 7.9e+19, "distance_to_the_next_conduction_band_of_its_spin_eV": 0.13, "hole_mass_mₑ": 0.63, "hole_masses_by_direction_mₑ": {"along b": 0.41, "along a": 0.47, "normal to the ab plane": 4.5}, "hole_density_of_states_mass_mₑ": 1.1, "effective_density_of_valence_states_at_300_K_per_cm3": 2.9e+19, "distance_to_the_next_valence_band_of_its_spin_eV": 0.02}, "ground_state": {"method": "r²SCAN+rVV10", "program": "dft", "energy_above_hull_meV_per_atom": 83, "magnetic_order": "antiferromagnetic"}, "notes_on_the_results": {"notes": ["The gap of these bands, 0.29 eV, is well under HSE06's, 0.62, but HSE06 can overstate the gaps of such compounds, so either may be the nearer.", "The real crystal may be a metal, without these band edges.", "The magnetic cell is twice as large as the crystal's primitive cell. That folds the bands, so the next band can be the same one, brought from another wavevector.", "The remaining notes are on the crystal's structure and ground state.", "The ground state's band edges weren't searched for again with spin–orbit coupling, so its gap with that may be too wide.", "Calculated moments can open a gap as narrow as this crystal's in one that is really a metal, as r²SCAN's do in TaSe₂, though a real gap may also be wider."]}, "run_times": {"this_property": ["r²SCAN+rVV10 single point with band energies, 9 runs (40 atoms, 32 k-points, spin-polarised): from 47 s (bands at 1 k-point) to 11 min (bands at 160 k-points) on 16 vCPUs, summing to 43 min.", "BoltzTraP2, band interpolation and Boltzmann transport (40 atoms, 16 bands, 668 irreducible k-points): 14 s on 4 vCPUs (AMD EPYC).", "Together these used 12 vCPU-hours."]}}